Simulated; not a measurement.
{"defect": "F in place of O", "place": "3.8 Å from the electrode's outer plane at interface 1, in the orthorhombic Hf₀.₅Zr₀.₅O₂", "stack": "orthorhombic Hf₀.₅Zr₀.₅O₂ between TiN(111) electrodes with 5.6 more O per nm²", "series": ["F in place of O, in a stack of orthorhombic Hf₀.₅Zr₀.₅O₂ between TiN(111) electrodes with 5.6 more O per nm², by its depth"], "model": "The clean cell has 374 atoms and an area of 160 Å², with sides of 15.2 and 10.5 Å. It repeats the electrode and the oxide with no vacuum, so it's a shorted capacitor with two interfaces, whose outer planes of metal are 18.1 Å apart. The electrode is 7 atomic planes of rock-salt TiN(111), ending in Ti. It's strained by +1.6% and +1.3% in the plane, to fit the oxide, which has r²SCAN's lattice. The oxide has 9 O atoms beyond its formula for each interface. Its interior is polarised across the layers, from interface 2 towards interface 1, and its planes of Hf and Zr alternate. From interface 1 to 2, its planes of 12 cations have 20, 24, 25, 24, 24, 24 and 21 O atoms before, between and after them. The oxide's first layer at interface 1 is polarised the other way, which makes a head-to-head wall about 5 Å in, with an extra O atom. The learned potential PET-MAD annealed its faces from 2200 K, with springs that kept the electrode whole and the layers from mixing. r²SCAN took the lowest of 3 such stacks, tried 14 local disturbances on it (none of the last round lowered it by over 0.06 eV), and relaxed its atoms and period. It is one model, and a real interface has many structures. The Zr atoms at the head-to-head wall can trap electrons, which then count in the charge state of a defect beside them.", "method": "Plane-wave PAW DFT, with waves that fade out about a cutoff of 510 eV and end at 561, a shifted 2×2×1 k-mesh and 0.2 eV of Gaussian smearing, extrapolated to none. The meta-GGA r²SCAN and the screened hybrid HSE06 each relaxed all the atoms, and the meta-GGA LAK is a single point on r²SCAN's structures. Each functional's last run had a search for lower electronic states, and a free spin unless a note says otherwise. A hybrid gives the oxide the widest gap of these, and is the least suited to the metal. The learned potential PET-MAD relaxed 14 starts at this site. r²SCAN relaxed 2 of the resulting forms, and then the lowest with its ions moved as for a higher and a lower charge. HSE06 began from r²SCAN's lowest, from any near rival of another charge, and with those moves if a level lay near the Fermi level. Before r²SCAN's lowest form was chosen, another learned potential relaxed 64 distortions of the best so far, and r²SCAN relaxed 1 of the new forms that it gave. The lattice is the clean stack's. Every formation energy includes r²SCAN's step to a 4×4×1 mesh, which is +0.01 eV. The oxide's band edges are its bulk's in the same functional, lined up by the potential at its inner atoms. The cell is neutral, so any charge on the defect comes from the electrodes, whose Fermi level sets it. Every value is for this cell's 6.3 × 10¹³ defects per cm², with no correction to a lone defect. Inside the oxide that density favours smaller charges, lowers a positive defect's levels and raises a negative one's. No value has vibrations or temperature.", "known_errors": "Against 10 measured barriers for electrons, in stacks with stoichiometric interfaces, HSE06 was 1.34 eV off on average (42% of their size), mostly too low. That failed our check, as it did no better between like cases than predicting no change. Against 8 measured barriers for electrons, in stacks with oxidised interfaces, HSE06 was 0.80 eV off on average (25% of their size), mostly too low. That failed our check, as it did no better between like cases than predicting no change. A defect's shift of the barrier had the measured sign in 9 of 9 cases in HSE06, as a median over sites, though 7 of those medians were under 0.1 eV. No formation energy or size of a shift was checked. Where this model's barriers differ from a real gate's, a defect inside the oxide can take another charge there, and its energy differs by about its charge times that. In r²SCAN, doubling the cell's area (at one k-point) lowered the formation energies of charged defects inside the oxide by 0.07 to 0.21 eV in HfO₂ (four cases, averaging 3.5% of their mean size) and by 0.4 to 0.5 eV in SiO₂ (three, 23%). It moved two in amorphous Al₂O₃ by −0.1 and +0.7 eV, the second of which had rebuilt the small cell's glass, and two at an interface by up to 0.06 eV. A harder search, from other random starts, agreed within 0.02 eV in 22 of 23 sampled cases, and lowered one O vacancy in a glass by 1.4 eV (23%). Both used only PET-MAD. Further starts from another learned potential lowered 5 of 50 cases by over 0.1 eV, by a median of 0.4 eV (19%) and up to 4.8, and the method says whether this case had those. No search annealed, so a lower form can still be missed, above all in a glass.", "notes": ["In LAK and r²SCAN the oxide's inner atoms hold a little charge at the Fermi level, in the tails of the electrode's states or in states of their own.", "The clean oxide has filled states of its own in its gap, 1.1 eV under the Fermi level in r²SCAN.", "With a free spin HSE06 makes a false magnet of this electrode (0.19 μB on its average atom), so its values here have no spin."], "conventions": "A formation energy exchanges atoms with F₂ molecules and O₂ molecules. Edges and peaks count from the Fermi level, and the near atoms' places from the defect, with z rising through the oxide from interface 1 to 2. The barrier runs from the Fermi level to the oxide's conduction edge, and HSE06's is for its own relaxed stack. The bands' shift fades towards a far electrode because the two are shorted. The barrier's shift follows that of the bands back to the nearer interface, and a positive one raises the electrode's effective work function. A peak is one in the density of Kohn–Sham states on the oxide's atoms near the defect, between −5 and +2.8 eV, and isn't a charge transition level. An orbital of both spins that lay wholly on those atoms would count as two states.", "the_site_in_the_clean_stack_in_r²SCAN": [{"atom": "O172", "bonds_angstrom": ["Hf 2.00", "Hf 2.09", "Zr 2.12"], "bader_charge": -1.34}], "formation_energy_eV": {"HSE06": 1.21, "LAK": 1.13, "r²SCAN": 1.13}, "other_charge_states_found_eV_higher": {"LAK": {"+1": 0.54}, "r²SCAN": {"+1": 0.58}}, "electron_barrier_of_the_clean_interface_eV": {"HSE06": 0.44, "LAK": 0.12, "r²SCAN": 0.15}, "shift_of_that_barrier_eV": {"HSE06": -0.14, "LAK": -0.1, "r²SCAN": -0.1}, "agreement_of_the_functionals": {"formation_energy": "the same sign in all, with a spread of 0.08 eV, or 7% of its mean size", "shift_of_the_barrier": "the same sign in all, with a spread of 0.04 eV, or 35% of its mean size"}, "relaxed_structure": {"HSE06": {"bonds_angstrom": {"F375": {"Hf159": 2.08, "Zr198": 2.2, "Hf162": 2.27}}, "largest_move_of_a_host_atom_angstrom": {"within 5 Å": 0.14, "beyond": 0.04}, "near_atoms_angstrom": {"F375": [0.0, 0.0, 0.0], "Hf159": [-1.43, -1.01, -1.13], "Zr198": [1.29, -0.84, 1.57], "Hf162": [0.8, 1.78, -1.16], "O185": [2.18, 0.79, 0.33], "O357": [-0.81, 0.71, -2.32], "O207": [-0.35, 0.63, 2.46], "O175": [-0.58, -2.56, 0.0], "O176": [-0.6, 2.6, -0.03], "O181": [-2.6, 0.61, -0.12], "O186": [2.04, -1.96, -0.15], "Zr195": [-1.82, 1.86, 1.53], "O360": [0.24, -1.9, -2.39], "O211": [-0.2, -2.0, 2.53], "O150": [2.16, 0.79, -2.41], "O182": [-2.83, -1.85, 0.32], "Hf163": [3.34, -0.56, -0.92]}}, "r²SCAN": {"bonds_angstrom": {"F375": {"Hf159": 2.08, "Zr198": 2.22, "Hf162": 2.25}}, "largest_move_of_a_host_atom_angstrom": {"within 5 Å": 0.15, "beyond": 0.05}}}, "other_minima_without_the_electronic_search": {"HSE06": [{"eV_higher": 0.45, "bonded_to": "two Zr and one Hf"}], "r²SCAN": [{"eV_higher": 0.58, "bonded_to": "two Zr and one Hf"}]}, "electrons": {"HSE06": {"oxide_edges_nearest_the_defect_in_the_clean_stack_eV": {"valence": -5.06, "conduction": 0.51}, "those_edges_as_the_layer_of_defects_shifts_them_eV": {"valence": -5.15, "conduction": 0.42}, "peaks_that_it_adds_in_that_gap": "none found", "bader_electrons_gained_by_the_electrode": 0.41, "bader_charges": {"F375": -0.82, "Hf159": 2.68, "Zr198": 2.44, "Hf162": 2.71}, "their_changes_from_the_clean_stack": {"Hf159": -0.03, "Zr198": -0.09, "Hf162": -0.02}, "shift_of_the_oxide's_bands_eV_by_distance_from_that_interface": {"4 Å": -0.09, "7 Å": -0.09, "10 Å": -0.07, "12 Å": -0.05, "15 Å": -0.03}}, "LAK": {"oxide_edges_nearest_the_defect_in_the_clean_stack_eV": {"valence": -4.38, "conduction": 0.2}, "those_edges_as_the_layer_of_defects_shifts_them_eV": {"valence": -4.45, "conduction": 0.13}, "peaks_that_it_adds_in_that_gap": "none found", "bader_electrons_gained_by_the_electrode": 0.32, "bader_charges": {"F375": -0.82, "Hf159": 2.71, "Zr198": 2.42, "Hf162": 2.69}, "their_changes_from_the_clean_stack": {"Hf159": -0.02, "Zr198": -0.1, "Hf162": -0.04}, "spin_on_the_near_atoms_muB": 0.0, "shift_of_the_oxide's_bands_eV_by_distance_from_that_interface": {"4 Å": -0.05, "7 Å": -0.06, "10 Å": -0.05, "12 Å": -0.04, "15 Å": -0.02}}, "r²SCAN": {"oxide_edges_nearest_the_defect_in_the_clean_stack_eV": {"valence": -4.23, "conduction": 0.23}, "those_edges_as_the_layer_of_defects_shifts_them_eV": {"valence": -4.3, "conduction": 0.16}, "peaks_that_it_adds_in_that_gap": "none found", "bader_electrons_gained_by_the_electrode": 0.31, "bader_charges": {"F375": -0.81, "Hf159": 2.65, "Zr198": 2.39, "Hf162": 2.64}, "their_changes_from_the_clean_stack": {"Hf159": -0.02, "Zr198": -0.09, "Hf162": -0.04}, "spin_on_the_near_atoms_muB": 0.0, "shift_of_the_oxide's_bands_eV_by_distance_from_that_interface": {"4 Å": -0.07, "7 Å": -0.06, "10 Å": -0.05, "12 Å": -0.04, "15 Å": -0.02}}}, "run_times": ["search of the defect's forms with the learned potential PET-MAD (374 atoms): 210 s on 16 vCPUs (Intel Xeon).", "relaxation with r²SCAN, 6 runs (374 atoms): 123 to 2,708 s each on 32 vCPUs (AMD EPYC, AMD EPYC 9755).", "single point with r²SCAN, 5 runs (374 atoms): 703 to 2,867 s each on 32 vCPUs (AMD EPYC, AMD EPYC 9755).", "relaxations with a learned potential, and not DFT (374 atoms): 11 s on one shared H100.", "single point with HSE06, 3 runs (374 atoms): 132 to 2,319 s each on one H200.", "relaxation with HSE06 (374 atoms): 85 s on one H100.", "relaxation with HSE06, 2 runs (374 atoms): 1,870 to 1,926 s each on 60 vCPUs (Intel Xeon).", "single point with HSE06 (374 atoms): 153 s on one H100.", "single point with LAK, 3 runs (374 atoms): 1,137 to 3,559 s each on 32 vCPUs (AMD EPYC, AMD EPYC 9755)."]}